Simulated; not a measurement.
{"formula": "ZrO2", "space_group": "P4_2/nmc", "property": "point defect", "of": {"defect": "P on O's site"}, "method": {"name": "HSE06 supercell at one k-point, with the atoms relaxed from where r²SCAN left them after a search in PBEsol, and corrected for its size, with r²SCAN's changes of energy in a larger supercell of 144 atoms", "program": "VASP 6.6.1, with our DFT code for the band gap and the permittivities, and pydefect 0.10.1 for the correction", "known_error": "This sort of defect wasn't checked systematically, but donors' levels deeper than 0.1 eV were 0.3 eV from measured ones on average, and anion vacancies' 0.5 eV; those tests had no larger supercell and no relaxation in the hybrid. This method failed a later check on impurities of many sorts, though it would have passed without the cases in Ge. It missed 11 of 52 measured levels, and we allowed at most a fifth. With each missed one put at a band edge, it was off by 17% of the gap on average, and a guess of mid-gap by 24%. That leaves out 54 more, which it hadn't settled or hadn't been run for. Of the 33 in hosts other than Ge it missed 2, and was off by 9%, against that guess's 24%."}, "notes": ["Charges from +3 to −1 were calculated, in a supercell of 60 atoms whose images lie 9.6 Å apart. There, at one mean-value k-point, away from Γ, VASP relaxed 25 defect structures with PBEsol, and then, with r²SCAN, the best at each charge that the defect held. A relaxation stops, often at its first step in the second functional, once it is predicted to gain under 4 meV more in the first or 8 meV in the second, and that gain is counted. One that runs out of steps may have up to 50 meV left. The size correction (after Kumagai and Oba) uses a static permittivity of 18 to 75 by axis.", "The remaining notes are on the crystal's structure and ground state.", "The gap in r²SCAN is typically 20 to 30% too narrow, by our tests."], "caution": "Some of these results are doubtful; see the notes after them.", "structure": {"origin_choice": 2, "cell": {"a": 3.601, "c": 5.228}, "sites": [["Zr", "2a", 0.75, 0.25, 0.75], ["O", "4d", 0.25, 0.25, 0.0532]], "relaxed_in": "r²SCAN", "starting_structure": "a calculated one from the Materials Project"}, "values": {"host_band_gap_eV": 5.72, "stable_charges": [3, 1, -1], "further_charges_may_be_stable": true, "transition_levels": [{"charges": "+3/+1", "above_valence_band_eV": 3.22, "below_conduction_band_eV": 2.5}, {"charges": "+1/-1", "above_valence_band_eV": 3.74, "below_conduction_band_eV": 1.98}]}, "ground_state": {"method": "r²SCAN", "program": "our DFT code", "energy_above_hull_meV_per_atom": 27, "magnetic_order": "none"}, "notes_on_the_results": {"notes": ["VASP then relaxed the perfect cell and five of the defect's structures in HSE06, on the same lattice. The perfect cell's atoms hardly moved. The valence-band top is the perfect cell's highest level, moved by r²SCAN's step from its k-point to the true top. The gap of 5.72 eV is HSE06's by our DFT code on r²SCAN's structure, plus the 0.01 eV by which relaxing widened it at the cell's k-point.", "With r²SCAN, VASP also relaxed the states that are stable or nearly so in a larger supercell, of 144 atoms whose images lie 12.7 Å apart, and corrected them likewise. That changed their energies by −0.07 eV at +3, −0.22 eV at +2, −0.39 eV at +1, −0.18 eV at 0 and −0.20 eV at −1. HSE06 wasn't run in that cell, and its energies at those charges are given the same changes. A still larger cell might move a level by up to as much again, either way.", "As the Fermi level rises through the gap, the defect's charge goes from +3 to +1, then −1. (+3/+1) lies 3.22 eV above the valence-band top and 2.50 eV below the conduction-band bottom. It takes more than one electron at once (negative U), and there the charge +2 lies 0.53 eV higher. (+1/−1) lies 3.74 eV above the valence-band top and 1.98 eV below the conduction-band bottom. It takes more than one electron at once (negative U), and there the charge 0 lies 0.77 eV higher.", "Counting from the valence-band top, the study from r²SCAN's energies, in HSE06's gap of 5.71 eV on r²SCAN's structure, has (+3/+1) at 3.22 eV; (+1/−1) at 3.66 eV.", "At a charge of −1, it has 4 Zr at 2.40 to 2.59 Å and 6 O at 2.73 to 2.92 Å, where O had 4 Zr at 2.07 to 2.40 Å and 6 O at 2.61 Å, and lies 0.3 Å off the site. At a charge of +1, it has 1 O at 1.71 Å and 1 Zr at 2.54 Å, where O had 4 Zr at 2.07 to 2.40 Å (of which 3 Zr are now 2.42 to 2.78 Å away), and lies 0.3 Å off the site, and one O atom has moved 1.0 Å towards the defect's site. At a charge of +3, it has 2 O at 1.63 to 1.67 Å and 1 Zr at 2.50 Å, where O had 4 Zr at 2.07 to 2.40 Å (of which 3 Zr are now 2.54 to 2.76 Å away), and lies 0.4 Å off the site, and 3 O atoms have moved 0.6 to 0.8 Å off their sites.", "The defect's own relaxation in HSE06 gained 0.02 eV at +3, 0.02 eV at +2, 0.02 eV at +1, 0.01 eV at 0 and 0.02 eV at −1.", "No charge more positive than +3 was calculated, though it may reach one, so a level may be missing. Only the nearest neighbours are listed, so longer bonds may be left out.", "HSE06 often makes so wide a gap too narrow, by a few tenths of an eV or, in the widest, by over 2 eV, so levels may lie further from one edge or both than is given, and one just inside the true gap may be missed.", "The functionals r²SCAN, HSE06 and DD-RSH-CAM agree that this defect can turn positive (a donor level) or negative (an acceptor level), and that it is stable at a charge of +3, +1 and −1. A level counts here however deep it is, and needn't dope the crystal. Further charges may be stable in each. Of the levels that can be compared, (+3/+1) differs most: r²SCAN, HSE06 and DD-RSH-CAM put it 57%, 56% and 57% of the way up their gaps, and differ by 1% of the gap. These results aren't independent: each hybrid starts from r²SCAN's structures and spins and tries no other charge, and r²SCAN takes HSE06's band edges.", "The remaining notes are on the crystal's structure and ground state.", "The crystal lies 27 meV per atom above another structure of this formula, a measured one (COD 2300296) in space group P2_1/c."]}, "run_times": {"this_property": ["Our DFT code, r²SCAN single point (6 atoms, 150 k-points): 6 s on 4 vCPUs (Intel Xeon).", "Our DFT code, HSE06 single point with band energies (6 atoms, 72 k-points, bands at 4 k-points): 11 s on 16 vCPUs (AMD EPYC).", "Our DFT code, r²SCAN single point with band energies (6 atoms, 256 k-points, bands at 4 k-points): 9 s on 4 vCPUs (Intel Xeon).", "Our DFT code, r²SCAN DFPT Γ-point phonons, permittivity and Born charges with their ground state (6 atoms, 150 k-points, further k-points of its own for the field's response): 19 s on 4 vCPUs (AMD EPYC).", "pydefect, finite-size charge corrections, 32 runs: 2 to 3 s each on 4 vCPUs, summing to 68 s.", "Its runs, timed or not, include those on the perfect crystal, and the semilocal search for the defect's structures."]}}